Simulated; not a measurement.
{"formula": "LiPbBiBr6", "space_group": "P-31c", "property": "relaxed structure and formation energy", "method": {"name": "r²SCAN+rVV10", "program": "dft"}, "notes": ["A learned potential took the relaxation's first steps, and DFT finished it. No distortion of lower symmetry was looked for, except any that an order of spins or orbitals brings, so the crystal may be unstable against one.", "The values with spin–orbit coupling rest on a further run, with no atom moved. All the others leave it out. In our tests on four compounds of Pb, formation energies lay 0.12 eV per atom below measured enthalpies on average without the coupling, and 0.03 below with it.", "The hull is built from a list of measured and predicted phases of these elements, in the same method. Most of those were relaxed by a learned potential and then loosely by DFT, which in a few left the potential's cell as it was.", "Without spin–orbit coupling, which lowers free atoms of Tl, Pb, Bi and Po, the cohesive energy is too high.", "The formation energy is relative to bcc Li, fcc Pb, rhombohedral Bi and solid Br₂.", "Our list of phases has no other structure of this formula, so none was compared.", "Without spin–orbit coupling, the gap in r²SCAN+rVV10 of a compound of Pb, Bi or Po can be far wider than the real one, as it is in PbTe and Bi₂Te₃.", "With spin–orbit coupling a gap in r²SCAN+rVV10 is usually too narrow, so it needn't be nearer the real one than the gap without."], "values": {"formation_energy_eV_per_atom": -1.08, "energy_above_hull_meV_per_atom": 19, "cohesive_energy_eV_per_atom": 2.88, "band_gap_eV": 2.84, "gap_is_direct": true, "least_direct_gap_eV": 2.84, "density_g_per_cm3": 5.27, "volume_Å3_per_atom": 31.62, "magnetic_order": "none", "formation_energy_with_spin_orbit_eV_per_atom": -1.006, "band_gap_with_spin_orbit_eV": 1.73, "least_direct_gap_with_spin_orbit_eV": 1.73, "dimensions_of_bonding": 3, "is_polar": false, "nearest_neighbours_Å": {"Li–Br": 2.73, "Bi–Br": 2.86, "Pb–Br": 3.02}, "neighbours": {"Li": "6 Br at 2.73 Å [LiBr₆ octahedron]", "Pb": "6 Br at 3.02 Å [PbBr₆ octahedron]", "Bi": "6 Br at 2.86 Å [BiBr₆ octahedron, angles 83 to 94°]", "Br": "1 Li at 2.73 Å, 1 Bi at 2.86 Å and 1 Pb at 3.02 Å"}, "lowest_mixture_of_other_formulas": [{"formula": "BiBr3", "space_group": "C2/m", "share_of_atoms": 0.444, "formation_energy_eV_per_atom": -0.814, "structure_is_from": "the Materials Project"}, {"formula": "PbBr2", "space_group": "Pnma", "share_of_atoms": 0.333, "formation_energy_eV_per_atom": -1.055, "structure_is_from": "the Materials Project"}, {"formula": "LiBr", "space_group": "Fm-3m", "share_of_atoms": 0.222, "formation_energy_eV_per_atom": -1.736, "structure_is_from": "the Materials Project"}], "energy_above_that_mixture_meV_per_atom": 19}, "structure": {"cell": {"a": 7.087, "c": 13.084}, "sites": [["Li", "2c", "1/3", "2/3", 0.25], ["Pb", "2b", 0, 0, 0], ["Bi", "2d", "2/3", "1/3", 0.25], ["Br", "12i", 0.0152, 0.3628, 0.1276]], "relaxed_in": "r²SCAN+rVV10", "before_relaxation": {"source": "a calculated one from the Alexandria database", "space_group": "P-31c", "cell": {"a": 7.199, "c": 13.356}, "sites": [["Li", "2c", "1/3", "2/3", 0.25], ["Pb", "2b", 0, 0, 0], ["Bi", "2d", "2/3", "1/3", 0.25], ["Br", "12i", 0.0123, 0.3597, 0.1293]]}}, "notes_on_the_results": {"notes": ["Through its 6 Br, Li shares edges with 3 Bi, and corners with 6 Pb. Through its 6 Br, Pb shares corners with 6 Li and 6 Bi. Through its 6 Br, Bi shares edges with 3 Li, and corners with 6 Pb.", "No moments survive from a start with parallel spins.", "The band gap is direct, at Γ."], "on_the_method": {"known_error": "On compounds with a large volume per atom in our tests, it missed measured formation enthalpies by 0.06 eV per atom and volumes by 1.7% on average. Its competing phases and elements may have used any of our builds. Put on one zero, their energies agreed within 0.13 meV per atom in nine of ten, but about one magnetic run in fifty ended in another state."}}, "run_times": {"relaxation_and_ground_state": ["The learned potential PET-MAD, first guess at the structure, which DFT may not use (18 atoms): 17 s on 4 vCPUs (AMD EPYC).", "r²SCAN+rVV10 single point, 2 runs (18 atoms): 14 s (32 k-points, spin-polarised) and 16 s (75 k-points) on 16 vCPUs (Intel Xeon).", "r²SCAN+rVV10 single point (18 atoms, 12 k-points): 12 s on 4 vCPUs (Intel Xeon).", "r²SCAN+rVV10 relaxation (18 atoms, 32 k-points, 6 steps): 15 s on 16 vCPUs (Intel Xeon).", "r²SCAN+rVV10 single point with band energies, 3 runs (18 atoms, 32 k-points): from 8 s (bands at 24 k-points) to 13 s (bands at 28 k-points) on 16 vCPUs (Intel Xeon), summing to 29 s.", "r²SCAN+rVV10+SOC single point with band energies, 2 runs (18 atoms, 12 k-points): 21 s (with a search for the band edges over many further k-points) and 23 s (bands at 8 k-points) on 16 vCPUs (Intel Xeon).", "Together these used 33 vCPU-minutes."]}}